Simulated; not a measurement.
{"material": "amorphous SiO₂/largely crystalline HfO₂ with an oxide layer of 75% Sm and 25% Zr", "family": "dipole layers between amorphous silica and largely crystalline hafnia", "design": {"dopant": "Zr", "codopant": "Sm", "share": 75}, "added_cations_1e14_per_cm2": {"Sm": 5.44, "Zr": 1.81}, "method": "Learned potentials made this structure. NEP89 quenched the two films, and PET-MAD relaxed them, and then, with every mass set to 25 u, melted the middle of the stack at 5000 K, held it at 3200 K for 4.5 ps, cooled it to 1400 K in 9 ps and then to 100 K, and relaxed it. r²SCAN in our DFT code at 500 eV (PAW, Γ point, dipole correction) then relaxed it for up to 12 steps, towards 0.12 eV/Å. Atoms tagged 0 stayed where the potentials put them, and those tagged 2 moved as one body. The undoped stacks' and crystalline oxides' values were calculated beforehand in our DFT code, with the same PAW files. A threshold shift is the vacuum step of a blank, which is the same stack with a layer of HfO₂, less this stack's. The learned potential is poor for open 4f shells, so it melted Y in place of Sm, and only the DFT relaxation tells the two apart. There Sm is trivalent, with its 4f electrons held in the core, so their levels are left out of the gap.", "check_against_measurements": "This method missed its check: for six elements, differences between mean shifts were 0.32 V off, where 0.25 was allowed and predicting no change gives 0.44. That supports a large change's direction, and not its size. The other quantities are unchecked. No measured shift was compared for Sm. No measured shift was compared for Zr.", "limits": "There is no silicon channel, gate metal or fixed charge, and the layer was put at the interface by hand. The potentials have no explicit long-range electrostatics. PET-MAD's energies favour large dipoles more than r²SCAN's do, so it probably exaggerates differences between layers. The slab's free faces can set its gap. The melt's height is fixed by an assumed volume for each oxide, which the added thickness mostly repeats.", "note": "This is one small glass. Its step scatters from glass to glass by 0.6 to 1.2 V, depending on the layer, so only the mean of many is a prediction. A state's shares are as our DFT code divides it among the atoms, and another division would give other shares.", "caution": "Some of these results are doubtful; see the notes after them.", "zero_of_the_shifts": "The blank only adds HfO₂ to HfO₂, which should shift nothing, yet its vacuum step lies 0.26 ± 0.05 V from that of the stack with no layer, for an unknown cause. So the zero of these shifts is unsure by about that much, and those from the blank were mostly more negative than the measured ones.", "threshold_shift_of_all_cells_V": {"mean": -0.406, "standard_error": 0.067, "cells": 128, "mean_from_the_stack_with_no_layer": -0.142}, "r2SCAN": {"vacuum_step_hafnia_less_silica_eV": -2.24, "slab_gap_eV": 3.041, "highest_filled_state_shares": {"Si": 0.01, "O": 0.95, "Hf": 0.01, "Sm": 0.02, "Zr": 0.0}, "lowest_empty_state_shares": {"Si": 0.0, "O": 0.49, "Hf": 0.48, "Sm": 0.0, "Zr": 0.03}, "threshold_shift_V": 0.7, "largest_force_left_eV_per_angstrom": 0.084, "dopants": {"Sm": {"effective_coordination_number": 5.47, "oxygen_bond_angstrom": 2.325, "share_of_its_oxygens_on_Si": 0.38, "share_of_its_oxygens_on_Hf": 0.54}, "Zr": {"effective_coordination_number": 5.08, "oxygen_bond_angstrom": 2.052, "share_of_its_oxygens_on_Si": 0.0, "share_of_its_oxygens_on_Hf": 0.91}}, "Si_O_Si_bridges": 44, "oxygens_on_one_Si": 8, "O_O_bonds": 0}, "structure_from_the_learned_potentials": {"cell_angstrom": [10.5, 10.5, 30.0], "elements": "Si O Si O O O O Si Si Si O Si Si O O O O O Si O O O Si Si O O Si O O Si Si O Si O O O O O Si O O Si O O O O O Si Si O O O O Si Si O O O O O O Si Si O O O O Si O Si O O O Hf Hf O Hf Hf O Hf Hf O O O O O O O O O Hf Hf Hf O O O O O O O Hf Hf Hf Hf O O O O Hf O O O Hf O O Hf O O O O O Hf O O O O O Hf O O O O Hf O Hf Hf Hf Hf O O O O O Hf O Sm O O O O O O O Zr O O O Sm O Sm Zr Sm Sm O Sm", "tags": "111110010000110110011101010101100001001110000101001011000001110010111011222111211211211111222111121211121212111112122212112122121112111112111221111111111111111111111", "positions_angstrom": [[6.349, 6.873, 9.896], [10.157, 7.867, 13.475], [1.666, 4.261, 10.897], [3.586, 1.433, 12.485], [7.21, 0.318, 10.138], [4.228, 0.771, 6.295], [3.615, 0.023, 8.649], [0.217, 6.727, 10.435], [8.544, 1.323, 6.41], [1.654, 8.799, 6.915], [7.317, 7.693, 6.392], [6.32, 3.353, 6.447], [6.938, 5.693, 12.719], [7.716, 4.263, 12.819], [10.498, 6.438, 8.836], [5.654, 5.951, 13.659], [6.645, 5.922, 11.16], [3.289, 8.769, 6.746], [4.272, 9.977, 7.264], [6.667, 8.387, 10.279], [0.441, 0.196, 12.789], [7.814, 7.11, 13.163], [1.027, 1.058, 6.126], [5.753, 2.968, 9.533], [3.034, 5.487, 8.312], [4.482, 2.122, 10.055], [7.544, 6.204, 7.034], [1.295, 7.754, 11.025], [8.376, 9.32, 8.275], [3.754, 0.966, 10.922], [7.588, 2.708, 12.231], [3.107, 3.1, 7.421], [0.102, 6.146, 7.256], [7.594, 2.522, 5.862], [7.888, 10.376, 5.995], [6.872, 2.886, 10.745], [9.104, 5.886, 6.727], [1.35, 9.315, 8.456], [2.723, 2.652, 13.199], [9.857, 0.282, 10.139], [0.443, 5.266, 11.139], [2.081, 4.222, 7.956], [1.308, 1.248, 7.731], [0.946, 4.78, 6.949], [2.177, 1.953, 5.348], [1.647, 3.153, 12.073], [8.712, 1.345, 8.055], [6.268, 9.77, 11.021], [7.343, 9.203, 6.995], [6.665, 4.953, 6.454], [6.907, 1.856, 13.433], [1.139, 9.95, 5.868], [4.692, 10.16, 10.875], [3.978, 5.497, 9.619], [8.544, 0.18, 9.179], [5.803, 9.532, 7.387], [6.145, 2.661, 7.925], [0.892, 7.412, 6.606], [7.179, 6.339, 8.613], [3.7, 9.298, 13.81], [1.503, 3.658, 9.382], [9.694, 0.379, 11.778], [2.012, 0.276, 8.843], [4.918, 3.121, 5.61], [3.08, 5.099, 10.908], [10.025, 1.533, 5.766], [2.187, 0.743, 10.394], [9.015, 7.954, 12.334], [5.203, 4.47, 9.423], [3.613, 2.255, 6.121], [4.73, 6.914, 9.675], [8.796, 9.527, 12.05], [2.052, 9.723, 22.803], [9.058, 8.052, 23.934], [0.319, 5.615, 22.325], [0.269, 6.77, 20.191], [9.06, 2.738, 21.705], [7.353, 0.497, 19.525], [9.068, 4.626, 22.831], [5.688, 2.75, 17.619], [5.57, 7.824, 20.244], [7.309, 6.807, 24.061], [7.392, 1.406, 17.606], [7.37, 1.157, 21.493], [5.556, 1.66, 23.508], [1.773, 9.836, 19.491], [5.865, 7.158, 18.408], [1.464, 9.659, 15.345], [2.006, 2.045, 19.714], [3.665, 3.813, 13.686], [3.799, 0.324, 23.34], [7.3, 0.324, 23.352], [5.556, 8.06, 23.927], [3.93, 9.005, 20.286], [3.816, 3.682, 21.295], [7.052, 7.362, 16.077], [7.328, 3.889, 18.351], [3.811, 9.246, 24.644], [9.001, 5.08, 16.857], [9.059, 1.656, 23.524], [7.284, 1.09, 15.232], [9.036, 3.067, 17.596], [3.767, 0.416, 19.411], [3.819, 5.618, 22.324], [5.958, 9.884, 15.488], [2.058, 1.66, 23.506], [7.313, 6.433, 20.471], [2.047, 7.153, 22.127], [7.12, 5.787, 17.451], [3.788, 1.075, 21.428], [7.317, 3.696, 21.324], [3.573, 9.631, 17.117], [2.065, 2.737, 21.716], [5.569, 4.632, 22.821], [9.068, 2.023, 19.613], [0.298, 0.322, 23.351], [5.549, 7.152, 22.121], [3.808, 6.805, 24.064], [5.616, 1.91, 19.686], [0.304, 9.242, 24.652], [8.765, 10.132, 15.202], [2.261, 8.029, 16.23], [7.298, 9.245, 24.652], [3.806, 6.435, 20.421], [2.068, 4.63, 22.822], [0.309, 6.801, 24.07], [5.498, 1.932, 15.831], [7.324, 5.616, 22.323], [0.317, 3.753, 21.293], [2.322, 6.956, 14.563], [3.743, 1.884, 17.836], [5.557, 9.725, 22.792], [0.06, 6.124, 18.024], [0.401, 1.561, 17.494], [0.286, 0.704, 19.443], [8.807, 7.885, 20.207], [5.573, 2.724, 21.687], [2.055, 8.055, 23.932], [2.003, 7.118, 18.214], [7.169, 9.075, 20.491], [0.268, 1.153, 21.488], [9.061, 7.149, 22.126], [9.052, 9.719, 22.806], [2.271, 7.778, 20.07], [0.297, 4.104, 18.357], [1.744, 8.553, 13.018], [9.0, 1.857, 12.053], [0.272, 7.311, 16.443], [5.646, 10.032, 18.719], [8.908, 2.325, 15.702], [2.089, 1.915, 14.55], [4.314, 7.41, 16.051], [5.562, 4.645, 16.757], [1.952, 2.974, 17.755], [2.572, 4.397, 16.695], [9.23, 7.176, 10.953], [8.789, 7.073, 18.399], [0.144, 0.852, 14.958], [9.283, 9.83, 19.404], [5.568, 8.231, 13.938], [5.446, 8.698, 17.058], [3.754, 0.429, 15.189], [9.048, 7.992, 15.371], [6.396, 9.59, 12.596], [3.937, 5.285, 15.146]]}, "structure_after_r2SCAN": {"cell_angstrom": [10.5, 10.5, 30.0], "elements": "Si O Si O O O O Si Si Si O Si Si O O O O O Si O O O Si Si O O Si O O Si Si O Si O O O O O Si O O Si O O O O O Si Si O O O O Si Si O O O O O O Si Si O O O O Si O Si O O O Hf Hf O Hf Hf O Hf Hf O O O O O O O O O Hf Hf Hf O O O O O O O Hf Hf Hf Hf O O O O Hf O O O Hf O O Hf O O O O O Hf O O O O O Hf O O O O Hf O Hf Hf Hf Hf O O O O O Hf O Sm O O O O O O O Zr O O O Sm O Sm Zr Sm Sm O Sm", "tags": "111110010000110110011101010101100001001110000101001011000001110010111011222111211211211111222111121211121212111112122212112122121112111112111221111111111111111111111", "positions_angstrom": [[6.354, 6.905, 9.882], [10.251, 7.975, 13.408], [1.628, 4.307, 10.872], [3.508, 1.446, 12.496], [7.213, 0.356, 10.124], [4.228, 0.771, 6.295], [3.615, 0.023, 8.649], [0.245, 6.769, 10.393], [8.544, 1.323, 6.41], [1.654, 8.799, 6.915], [7.317, 7.693, 6.392], [6.32, 3.353, 6.447], [7.076, 5.726, 12.665], [7.884, 4.317, 12.722], [10.498, 6.438, 8.836], [5.81, 5.918, 13.63], [6.711, 5.964, 11.132], [3.289, 8.769, 6.746], [4.272, 9.977, 7.264], [6.646, 8.424, 10.28], [0.537, 0.286, 12.665], [7.916, 7.162, 13.11], [1.027, 1.058, 6.126], [5.777, 2.997, 9.516], [3.034, 5.487, 8.312], [4.53, 2.143, 10.103], [7.544, 6.204, 7.034], [1.401, 7.755, 10.861], [8.376, 9.32, 8.275], [3.756, 0.996, 10.928], [7.671, 2.781, 12.128], [3.107, 3.1, 7.421], [0.102, 6.146, 7.256], [7.594, 2.522, 5.862], [7.888, 10.376, 5.995], [6.962, 2.951, 10.654], [9.104, 5.886, 6.727], [1.35, 9.315, 8.456], [2.719, 2.76, 13.134], [9.888, 0.292, 10.088], [0.419, 5.323, 11.142], [2.081, 4.222, 7.956], [1.308, 1.248, 7.731], [0.946, 4.78, 6.949], [2.177, 1.953, 5.348], [1.591, 3.2, 12.051], [8.712, 1.345, 8.055], [6.275, 9.821, 11.007], [7.343, 9.203, 6.995], [6.665, 4.953, 6.454], [6.924, 1.933, 13.278], [1.139, 9.95, 5.868], [4.679, 10.176, 10.908], [3.975, 5.508, 9.615], [8.544, 0.18, 9.179], [5.803, 9.532, 7.387], [6.145, 2.661, 7.925], [0.892, 7.412, 6.606], [7.179, 6.339, 8.613], [3.754, 9.415, 13.819], [1.475, 3.675, 9.375], [9.753, 0.448, 11.711], [2.012, 0.276, 8.843], [4.918, 3.121, 5.61], [3.06, 5.106, 10.89], [10.025, 1.533, 5.766], [2.199, 0.762, 10.389], [9.09, 8.051, 12.298], [5.203, 4.489, 9.427], [3.613, 2.255, 6.121], [4.728, 6.925, 9.712], [8.844, 9.627, 12.051], [2.085, 9.857, 22.54], [9.091, 8.186, 23.67], [0.352, 5.749, 22.061], [0.3, 6.817, 19.978], [9.093, 2.881, 21.462], [7.424, 0.609, 19.324], [9.101, 4.76, 22.567], [5.713, 2.9, 17.472], [5.608, 8.121, 20.067], [7.342, 6.941, 23.798], [7.39, 1.505, 17.426], [7.384, 1.303, 21.248], [5.589, 1.794, 23.244], [1.754, 9.958, 19.284], [5.877, 7.319, 18.306], [1.479, 9.778, 15.315], [2.039, 2.165, 19.415], [3.76, 3.879, 13.463], [3.832, 0.458, 23.077], [7.333, 0.458, 23.088], [5.589, 8.194, 23.663], [3.906, 9.17, 20.141], [3.845, 3.83, 21.023], [6.985, 7.456, 15.988], [7.357, 3.988, 18.222], [3.844, 9.38, 24.38], [8.973, 5.207, 16.726], [9.092, 1.79, 23.26], [7.288, 1.201, 15.095], [9.038, 3.2, 17.403], [3.717, 0.488, 19.099], [3.852, 5.752, 22.06], [5.968, 10.051, 15.441], [2.091, 1.794, 23.242], [7.422, 6.527, 20.147], [2.08, 7.287, 21.863], [7.127, 5.913, 17.434], [3.781, 1.226, 21.188], [7.344, 3.829, 21.09], [3.605, 9.78, 17.17], [2.11, 2.854, 21.446], [5.602, 4.766, 22.557], [9.089, 2.151, 19.402], [0.331, 0.456, 23.087], [5.582, 7.286, 21.857], [3.841, 6.939, 23.8], [5.607, 2.046, 19.448], [0.337, 9.376, 24.388], [8.74, 10.23, 15.155], [2.306, 8.114, 16.037], [7.331, 9.379, 24.388], [3.836, 6.59, 20.183], [2.101, 4.764, 22.558], [0.342, 6.935, 23.807], [5.575, 2.187, 15.645], [7.357, 5.75, 22.06], [0.351, 3.876, 21.043], [2.484, 7.062, 14.349], [3.751, 1.976, 17.516], [5.591, 9.859, 22.528], [0.178, 6.169, 17.804], [0.364, 1.663, 17.264], [0.3, 0.841, 19.192], [8.883, 7.99, 19.927], [5.589, 2.85, 21.424], [2.088, 8.189, 23.668], [2.014, 7.28, 18.025], [7.3, 9.197, 20.359], [0.313, 1.282, 21.231], [9.094, 7.283, 21.862], [9.085, 9.853, 22.542], [2.308, 7.91, 19.864], [0.3, 4.156, 18.133], [1.847, 8.712, 12.805], [9.086, 1.922, 12.001], [0.458, 7.157, 16.131], [5.704, 10.076, 18.667], [8.864, 2.489, 15.521], [2.101, 2.194, 14.576], [4.319, 7.558, 15.997], [5.545, 4.824, 16.76], [1.966, 3.059, 17.447], [2.506, 4.663, 16.641], [9.293, 7.314, 10.901], [8.961, 7.33, 18.048], [0.114, 0.997, 14.833], [9.298, 9.978, 19.146], [5.619, 8.25, 13.882], [5.475, 8.816, 16.959], [3.8, 0.635, 15.138], [9.088, 8.028, 15.374], [6.472, 9.707, 12.576], [3.974, 5.359, 15.013]]}, "notes_on_the_results": {"known_limit": "Where our DFT code holds a lanthanide's 4f shell in the core, it uses pslibrary's PAW files with an added f projector. That projector was set by agreement with VASP, so a repeat in VASP isn't wholly independent. "}, "run_times": ["melt and quench of 2 cells with the learned potential PET-MAD, 64 runs (165 atoms): 2,221 to 6,675 s each on 4 vCPUs (AMD EPYC, Intel Xeon).", "r²SCAN relaxation in our DFT code, 128 runs (165 atoms): 161 to 1,222 s each on 16 vCPUs (AMD EPYC, Intel Xeon).", "HSE06 single point in our DFT code, 4 runs (165 atoms): 526 to 1,057 s each on 16 vCPUs (AMD EPYC, Intel Xeon)."]}